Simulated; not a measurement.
{"formula": "Fe2Pt", "space_group": "Fd-3m", "property": "orbital make-up of the electronic states", "method": {"name": "r²SCAN, with Löwdin's projections of the states", "program": "our DFT code", "known_error": "In our tests on 61 crystals, our DFT code and VASP agreed within 0.05 eV on a centre and 1 point on a share nine times in ten, but another choice of orbitals often changes a share by 10 to 60% of itself, and typically moves a centre by 0.1 eV, or by 0.3 for an early metal's d and 0.7 for a metal's p."}, "notes": ["Our DFT code projects the states on free atoms' orbitals, made orthogonal by Löwdin's method, and our own script averages over energy, so counts and shares are approximate.", "A shell's centre is the mean energy of the middle 80% of its filled states, over all its element's atoms, and its marks are the means around their 10% and 90% points. Its count includes its share of the bonds, so a formally empty shell has one too.", "Energies are from the Fermi level, and states are counted down to −12 eV. A shell may have gaps between its marks, so its centre is a mean and needn't be a level. Weight in a distant band can pull a mark far out, and the centre too.", "Densities of states are of both spins, and are converged to about 5%, except beside narrow peaks and in dips. Those at the Fermi level are averaged over about 0.1 eV, so beside a steep edge they take in its tail.", "The rest of the states lies in shells that aren't named, such as most elements' outer s, or in no orbital, as between the atoms. Most metals' empty p shells aren't projected on, so their neighbours' counts and shares take in part of that weight.", "These states are calculated without spin–orbit coupling, which would split Pt 5d.", "The remaining notes are on the crystal's structure and ground state.", "r²SCAN puts the magnetic metals Cr, Fe and Co too low in energy beside many of their compounds, so one that has been made can seem unstable, most of all where that element is among its competing phases.", "r²SCAN can give a metal moments that are too large, or that the real one lacks, and can choose the wrong order."], "values": {"filled_shells": {"Fe 3d": {"electrons_per_atom": 6.7, "centre_eV": -2.74, "lower_mark_eV": -5.1, "upper_mark_eV": -0.9}, "Pt 5d": {"electrons_per_atom": 9.0, "centre_eV": -3.53, "lower_mark_eV": -5.6, "upper_mark_eV": -1.3}}, "states_at_the_fermi_level_per_eV_per_atom": 0.47, "mean_states_per_eV_per_atom_in_ranges_from_the_fermi_level": {"−1.5 to 0 eV": 1.22, "−0.3 to 0 eV": 0.46, "0 to 0.3 eV": 0.49, "0 to 1.5 eV": 0.56}, "shares_at_the_fermi_level_percent": {"Fe 3d": 67, "Pt 5d": 16, "the rest": 17}, "states_at_the_fermi_level_per_eV_per_atom_of_its_element": {"Fe 3d": 0.47, "Pt 5d": 0.23}}, "structure": {"origin_choice": 2, "cell": {"a": 6.776}, "sites": [["Fe", "16c", 0, 0, 0], ["Pt", "8b", 0.375, 0.375, 0.375]], "relaxed_in": "r²SCAN", "starting_structure": "a calculated one from the Open Quantum Materials Database"}, "ground_state": {"method": "r²SCAN", "program": "our DFT code", "energy_above_hull_meV_per_atom": 90, "magnetic_order": "ferromagnetic"}, "notes_on_the_results": {"notes": ["Within 1.5 eV of the Fermi level the density of states, per eV and atom and averaged over about 0.1 eV, is highest (2.47) at −1.30 eV. It stays above half of that from −1.68 to −0.83 eV, which reaches beyond those 1.5 eV. Within 1.5 eV of the Fermi level it is lowest (0.35) at +0.50 eV.", "The remaining notes are on the crystal's structure and ground state.", "Another structure of this formula, one from Alexandria in space group I4_1/amd, lies 55 meV per atom below the crystal."]}, "run_times": {"this_property": ["Our DFT code, r²SCAN single point with density of states (6 atoms, 9×9×9 k-mesh, 17×17×17 k-mesh for the density of states, spin-polarised): 43 s on 4 vCPUs (AMD EPYC)."]}}